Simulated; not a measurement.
{"formula": "IrF5", "space_group": "C2/c", "property": "surface energy and band edges", "of": {"face": "(5 1 0)", "termination": "F, with half a plane of F at 0.49 Å, half a plane of F at 1.55 Å, F at 1.65 Å, 2 Ir at 1.82 Å and 4 F at 2.12 Å beneath it as cut"}, "method": {"name": "r²SCAN+rVV10 on a slab", "program": "dft", "known_error": "Magnets with a gap are untested, and on ten faces of other crystals ionisation energies were on average 0.8 eV too low in r²SCAN and 0.4 eV off in HSE06, and up to 1.7 and 1.1 too low."}, "notes": ["The slab was started in the crystal's magnetic order, and no other was tried at the face.", "Layers, chains or molecules can stay where the learned potential left them, with forces under the limit, so the outer atoms' moves are unsure.", "The moments are sizes, for each element's outermost atoms, however deep those lie. Each is within a sphere whose radius is about 0.4 of its atom's shortest bond, so a change in that bond at the face changes the value by that alone.", "The cut isn't flat, but goes round some atoms.", "The cut breaks no bond between nearest neighbours.", "The slab's atoms weren't shaken in DFT, so any distortion that orders the orbitals at the face may have been missed. In our tests with a U on six faces whose ions have a choice of orbitals, shaking lowered two surface energies, by 12 and 23%.", "The slab is bare and stoichiometric. A learned potential (PET-OMat) chose its cut and starting positions, from which r²SCAN+rVV10 relaxed it, with its middle held. A reconstruction may have been missed.", "The values leave out spin–orbit coupling.", "The remaining notes are on the crystal's structure and ground state.", "Without a U, the gap in r²SCAN+rVV10 of a compound with moments on an open d shell can be several times too narrow.", "The magnetic orders were compared without spin–orbit coupling, which is strong on Ir, and can change which is lowest.", "r²SCAN+rVV10 can choose the wrong magnetic order, or give one to a crystal that really has none."], "caution": "The crystal's structure or ground state is in some doubt; see the notes after the results.", "structure": {"cell": {"a": 9.515, "b": 4.793, "c": 7.165, "beta": 112.44}, "sites": [["Ir", "4a", 0, 0, 0], ["F", "4e", 0, 0.1725, 0.25], ["F", "8f", 0.0955, 0.3181, 0.9514], ["F", "8f", 0.1923, 0.1423, 0.6393]], "relaxed_in": "r²SCAN+rVV10", "starting_structure": "a calculated one from the Alexandria database", "slab": {"atoms": 264, "thickness_A": 18.2, "surface_cell": {"a": 7.16, "b": 25.77, "gamma": 97.9}}}, "values": {"surface_energy_J_per_m2": 0.18, "ionisation_energy_eV": 8.66, "electron_affinity_eV": 8.23, "gap_at_face_eV": 0.43, "tensile_surface_stress_averaged_over_directions_N_per_m": 0.0, "outer_atoms_move_out_from_slab_middle_A": {"F": 0.01}, "moment_within_spheres_of_topmost_atoms_μB": {"Ir": 0.83}, "their_moment_within_spheres_in_the_crystal_μB": {"Ir": 0.83}}, "ground_state": {"method": "r²SCAN+rVV10", "program": "dft", "energy_above_hull_meV_per_atom": 36, "magnetic_order": "antiferromagnetic"}, "notes_on_the_results": {"notes": ["HSE06 wasn't run on this slab, and so gives no band edges, but it gives the crystal a gap of 1.82 eV.", "The remaining notes are on the crystal's structure and ground state.", "By the formula's charges, its Ir has four 5d electrons, and in an octahedron spin–orbit coupling usually leaves such an ion with no moment (J = 0). So the real crystal may well have no moments on Ir, and no order of them. In our tests K₂OsBr₆ and Ba₂YIrO₆ kept their moments even with the coupling, though both are really non-magnetic (Warzanowski et al., doi:10.1103/PhysRevB.108.125120, 2023; and Hammerath et al., arXiv:1707.06027, 2017)."]}, "run_times": {"this_property": ["The learned potential PET-OMat, first guess at the structure, which DFT may not use (24 atoms): 8 s on 4 vCPUs (AMD EPYC).", "The learned potential PET-OMat, screening and relaxations of candidate slabs, 5 runs: from 9 s (at most 96 atoms) to 11 min (at most 96 atoms, 12 faces) on 16 vCPUs, summing to 28 min.", "r²SCAN+rVV10 relaxation in a fixed cell, 5 runs (spin-polarised, cell with vacuum): from 2.0 min (48 atoms, 20 k-points, 4 steps) to 8.1 min (168 atoms, 4 k-points, 4 steps) on 16 vCPUs (Intel Xeon), summing to 19 min.", "r²SCAN+rVV10 relaxation in a fixed cell (264 atoms, 4 k-points, spin-polarised, cell with vacuum, 4 steps): 7.9 min on 32 vCPUs (Intel Xeon).", "r²SCAN+rVV10 single point, 11 runs (spin-polarised): from 16 s (24 atoms, 96 k-points) to 25 min (264 atoms, 8 k-points, cell with vacuum) on 16 vCPUs (Intel Xeon), summing to 47 min.", "r²SCAN+rVV10 single point with band energies, 5 runs (spin-polarised): from 14 s (24 atoms, 45 k-points, bands at 1 k-point) to 25 min (264 atoms, 8 k-points, bands at 11 k-points, cell with vacuum) on 16 vCPUs (Intel Xeon), summing to 35 min.", "HSE06 single point with band energies (24 atoms, 45 k-points, bands at 3 k-points, spin-polarised): 97 s on 16 vCPUs (Intel Xeon).", "HSE06 single point, 2 runs (spin-polarised, cell with vacuum): 9.7 min (48 atoms, 12 k-points) and 13 min (72 atoms, 6 k-points) on 16 vCPUs (Intel Xeon).", "Together these used 45 vCPU-hours.", "These runs were for 3 cuts of its faces together."]}}